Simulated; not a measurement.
{"formula": "C12H13NO3", "space_group": "P2_1", "property": "relaxed structure and formation energy", "method": {"name": "r²SCAN+rVV10", "program": "dft", "known_error": "On molecular and organic crystals with hydrogen in our tests, none with a Hubbard U, it put 14 formation energies 0.1 eV per atom below their measured enthalpies, and made volumes 5% too small, on average. Its competing phases and elements may have used any of our builds. Put on one zero, their energies agreed within 0.13 meV per atom in nine of ten, but about one magnetic run in fifty ended in another state."}, "notes": ["The hull is built from a list of measured and predicted phases of these elements, in the same method. Most of those were relaxed by a learned potential and then loosely by DFT, which in a few left the potential's cell as it was.", "The formation energy leaves out zero-point energy, which matters with so much hydrogen, and in our tests those of compounds rich in N–H bonds lay 0.06 to 0.19 eV per atom below their measured enthalpies.", "The cohesive energy is relative to free atoms, and not to free molecules.", "An organic compound can lie far above the hull and still keep, since its bonds change only over high barriers.", "The groups are judged by their atoms' distances, and leave out bonds to metals.", "A label such as C1 counts that element's sites, in the structure's order.", "The formation energy is relative to graphite, H₂ molecules, O₂ molecules and N₂ molecules.", "Our list of phases has no other structure of this formula, so none was compared.", "In a crystal of molecules, the gap in r²SCAN+rVV10 was typically 35 to 45% narrower than by G₀W₀ in our tests."], "values": {"formation_energy_eV_per_atom": -0.27, "energy_above_hull_meV_per_atom": 158, "cohesive_energy_eV_per_atom": 4.97, "band_gap_eV": 4.04, "gap_is_direct": false, "least_direct_gap_eV": 4.05, "density_g_per_cm3": 1.44, "volume_Å3_per_atom": 8.72, "magnetic_order": "none", "covalent_groups_of_non_metals_per_formula_unit": {"C12H13NO3": 1}, "dimensions_of_bonding": 0, "is_polar": true, "nearest_neighbours_Å": {"H–N": 1.02, "C–H": 1.08, "C–O": 1.21, "C–C": 1.39}, "neighbours": {"C1": "3 H at 1.09 Å and 1 C at 1.51 Å", "C2, C3, C5, C8 and C9": "1 H at 1.08 to 1.09 Å and 2 C at 1.39 to 1.40 Å (C–C–C 120°)", "C4": "1 H at 1.09 Å, 1 O at 1.46 Å and 2 C at 1.51 and 1.55 Å", "C6": "3 C (1 at 1.39, 1 at 1.40 and 1 at 1.49 Å)", "C7": "1 O at 1.24 Å, 1 N at 1.35 Å and 1 C at 1.49 Å", "C10": "2 O at 1.21 and 1.35 Å (121° apart) and 1 C at 1.50 Å", "C11": "1 H at 1.09 Å, 1 N at 1.45 Å and 2 C at 1.52 and 1.55 Å", "C12": "2 H at 1.09 and 1.10 Å (108° apart) and 2 C at 1.50 and 1.52 Å (C–C–C 103°)", "H1, H2, H3, H4, H5, H6, H7, H9, H10, H11, H12 and H13": "1 C at 1.08 to 1.10 Å", "H8": "1 N at 1.02 Å, facing 1 O at 1.96 Å (N–H···O 162°)", "O1": "2 C at 1.35 and 1.46 Å (111° apart)", "O2 and O3": "1 C at 1.21 to 1.24 Å", "N": "1 H at 1.02 Å and 2 C at 1.35 and 1.45 Å (C–N–C 119°)"}, "lowest_mixture_of_other_formulas": [{"formula": "C", "share_of_atoms": 0.379}, {"formula": "NH3·H2O", "space_group": "Pbca", "share_of_atoms": 0.241, "formation_energy_eV_per_atom": -0.675}, {"formula": "H2O", "space_group": "R-3", "share_of_atoms": 0.207, "formation_energy_eV_per_atom": -1.067, "structure_is_from": "the Materials Project"}, {"formula": "CH4", "space_group": "I-43m", "share_of_atoms": 0.172, "formation_energy_eV_per_atom": -0.258, "structure_is_from": "the Materials Project"}], "energy_above_that_mixture_meV_per_atom": 158}, "structure": {"cell": {"a": 8.174, "b": 5.08, "c": 12.363, "beta": 99.88}, "sites": [["C", "2a", 0.0275, 0, 0.1281], ["C", "2a", 0.132, 0.7226, 0.6283], ["C", "2a", 0.1581, 0.6807, 0.5217], ["C", "2a", 0.1869, 0.8838, 0.104], ["C", "2a", 0.2034, 0.9383, 0.6878], ["C", "2a", 0.2542, 0.8565, 0.4727], ["C", "2a", 0.2786, 0.7986, 0.3587], ["C", "2a", 0.3, 0.1134, 0.6393], ["C", "2a", 0.3247, 0.0747, 0.532], ["C", "2a", 0.3454, 0.1619, 0.0149], ["C", "2a", 0.3446, 0.9568, 0.1872], ["C", "2a", 0.4104, 0.1969, 0.1353], ["H", "2a", -0.0112, 0.8942, 0.1961], ["H", "2a", 0.0711, 0.4768, 0.9425], ["H", "2a", 0.0405, 0.2091, 0.1488], ["H", "2a", 0.055, 0.5864, 0.6644], ["H", "2a", 0.1036, 0.5131, 0.475], ["H", "2a", 0.1747, 0.6713, 0.0938], ["H", "2a", 0.1853, 0.9708, 0.7717], ["H", "2a", 0.3048, 0.1918, 0.3231], ["H", "2a", 0.3547, 0.2827, 0.685], ["H", "2a", 0.3593, 0.3787, 0.1636], ["H", "2a", 0.4001, 0.2132, 0.4953], ["H", "2a", 0.4326, 0.7954, 0.1888], ["H", "2a", 0.455, 0.7138, 0.8502], ["O", "2a", 0.2207, 0.9843, 0.9997], ["O", "2a", 0.2646, 0.5722, 0.3204], ["O", "2a", 0.3875, 0.2726, 0.9379], ["N", "2a", 0.3164, 1.0029, 0.2979]], "relaxed_in": "r²SCAN+rVV10", "before_relaxation": {"source": "a measured one from the Crystallography Open Database", "space_group": "P2_1", "cell": {"a": 8.521, "b": 5.114, "c": 12.401, "beta": 99.1}, "sites": [["C", "2a", 0.0385, 0, 0.1297], ["C", "2a", 0.1367, 0.7164, 0.6262], ["C", "2a", 0.1609, 0.6749, 0.519], ["C", "2a", 0.1896, 0.8814, 0.1033], ["C", "2a", 0.2099, 0.925, 0.6854], ["C", "2a", 0.2577, 0.8444, 0.4716], ["C", "2a", 0.2804, 0.7887, 0.3564], ["C", "2a", 0.3057, 0.0941, 0.6384], ["C", "2a", 0.3287, 0.0554, 0.5307], ["C", "2a", 0.3422, 0.1575, 0.0134], ["C", "2a", 0.3422, 0.9493, 0.1847], ["C", "2a", 0.4059, 0.1888, 0.1336], ["H", "2a", 0.007, 0.9092, 0.1925], ["H", "2a", 0.0458, 0.4823, 0.9335], ["H", "2a", 0.056, 0.1856, 0.1472], ["H", "2a", 0.0699, 0.6018, 0.6587], ["H", "2a", 0.1115, 0.5312, 0.4785], ["H", "2a", 0.1774, 0.6871, 0.0984], ["H", "2a", 0.1941, 0.9516, 0.7588], ["H", "2a", 0.3212, 0.151, 0.3239], ["H", "2a", 0.3558, 0.2367, 0.6793], ["H", "2a", 0.366, 0.3517, 0.1628], ["H", "2a", 0.393, 0.1734, 0.4978], ["H", "2a", 0.4202, 0.8032, 0.1846], ["H", "2a", 0.4765, 0.6912, 0.8533], ["O", "2a", 0.2223, 0.9817, 0.9992], ["O", "2a", 0.2676, 0.5644, 0.3189], ["O", "2a", 0.3829, 0.2669, 0.9372], ["N", "2a", 0.315, 0.9923, 0.2962]]}}, "measured": ["Measured at 120 K: a = 8.521 Å, b = 5.114 Å, c = 12.401 Å and β = 99.10° (Acta Crystallographica E, 2003; COD 2202276). The relaxed volume is 5.2% smaller. In the measured cell, the relaxed fractional coordinates put every atom but H within 0.11 Å of its measured place, and every H within 0.24 Å. A measured place of H is often rough, above all where it was found with X-rays, which hardly see H and put it too near the atom that it is bonded to."], "notes_on_the_results": {"notes": ["DFT reaches this structure both by itself and after a learned potential has taken the relaxation's first steps. No distortion of lower symmetry was looked for, except any that an order of spins or orbitals brings, so the crystal may be unstable against one.", "Its volume ends 5% smaller than in the measured structure from which it began. The calculation leaves out thermal and zero-point expansion.", "The strongest bonds, judged by their lengths, form separate C₁₂H₁₃O₃N groups, and the shortest contact between those is H–O at 1.96 Å. Between atoms other than H it is C–O at 2.93 Å.", "No moments survive from a start with parallel spins.", "The band gap is indirect, from the zone-boundary point k = (0.5, 0.5, 0) to a point near k = (0, 0.43, 0.5). The least direct gap lies at a point near k = (0, 0.47, 0.5). Here k is in the reciprocal axes of the conventional cell."]}, "run_times": {"relaxation_and_ground_state": ["The learned potential PET-MAD, first guess at the structure, which DFT may not use (58 atoms): 38 s on 4 vCPUs (AMD EPYC).", "r²SCAN+rVV10 single point, 2 runs (58 atoms, 18 k-points, spin-polarised): 15 to 28 s each on 16 vCPUs (Intel Xeon).", "r²SCAN+rVV10 relaxation, 5 runs (58 atoms): from 21 s (18 k-points, 2 steps) to 48 s (12 k-points, 10 steps) on 16 vCPUs, summing to 2.6 min.", "r²SCAN+rVV10 single point with band energies, 6 runs (58 atoms, 18 k-points): from 9 s (bands at 30 k-points) to 44 s (bands at 55 k-points) on 16 vCPUs, summing to 2.1 min.", "Together these used 90 vCPU-minutes."]}}